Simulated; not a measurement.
{"material": "amorphous SiO₂/largely crystalline HfO₂ with an oxide layer of 75% Ce and 25% V", "family": "dipole layers between amorphous silica and largely crystalline hafnia", "design": {"dopant": "V", "codopant": "Ce", "share": 75}, "added_cations_1e14_per_cm2": {"Ce": 5.44, "V": 1.81}, "method": "Learned potentials made this structure. NEP89 quenched the two films, and PET-MAD relaxed them, and then, with every mass set to 25 u, melted the middle of the stack at 5000 K, held it at 3200 K for 4.5 ps, cooled it to 1400 K in 9 ps and then to 100 K, and relaxed it. r²SCAN at 500 eV (PAW, Γ point, dipole correction) then relaxed it for up to 12 steps, towards 0.12 eV/Å. Atoms tagged 0 stayed where the potentials put them, and those tagged 2 moved as one body. The undoped stacks' and crystalline oxides' values were calculated beforehand in the DFT code, with the same PAW files. A threshold shift is the vacuum step of a blank, which is the same stack with a layer of HfO₂, less this stack's.", "check_against_measurements": "This method missed its check: for six elements, differences between mean shifts were 0.32 V off, where 0.25 was allowed and predicting no change gives 0.44. That supports a large change's direction, and not its size. The other quantities are unchecked. No measured shift was compared for Ce. No measured shift was compared for V.", "limits": "There is no silicon channel, gate metal or fixed charge, and the layer was put at the interface by hand. The potentials have no explicit long-range electrostatics. PET-MAD's energies favour large dipoles more than r²SCAN's do, so it probably exaggerates differences between layers. The slab's free faces can set its gap. The melt's height is fixed by an assumed volume for each oxide, which the added thickness mostly repeats.", "note": "This is one small glass. Its step scatters from glass to glass by 0.6 to 1.2 V, depending on the layer, so only the mean of many is a prediction. A state's shares are as the DFT code divides it among the atoms, and another division would give other shares.", "zero_of_the_shifts": "The blank only adds HfO₂ to HfO₂, which should shift nothing, yet its vacuum step lies 0.26 ± 0.05 V from that of the stack with no layer, for an unknown cause. So the zero of these shifts is unsure by about that much, and those from the blank were mostly more negative than the measured ones.", "threshold_shift_of_all_cells_V": {"mean": -0.461, "standard_error": 0.061, "cells": 122, "mean_from_the_stack_with_no_layer": -0.198}, "r2SCAN": {"vacuum_step_hafnia_less_silica_eV": -0.997, "slab_gap_eV": 1.13, "highest_filled_state_shares": {"Si": 0.0, "O": 0.95, "Hf": 0.05, "V": 0.0, "Ce": 0.0}, "lowest_empty_state_shares": {"Si": 0.0, "O": 0.03, "Hf": 0.0, "V": 0.0, "Ce": 0.96}, "threshold_shift_V": -0.916, "largest_force_left_eV_per_angstrom": 0.116, "dopants": {"Ce": {"effective_coordination_number": 5.23, "oxygen_bond_angstrom": 2.245, "share_of_its_oxygens_on_Si": 0.5, "share_of_its_oxygens_on_Hf": 0.46}, "V": {"effective_coordination_number": 4.25, "oxygen_bond_angstrom": 1.769, "share_of_its_oxygens_on_Si": 0.1, "share_of_its_oxygens_on_Hf": 0.8}}, "Si_O_Si_bridges": 40, "oxygens_on_one_Si": 16, "O_O_bonds": 0}, "structure_from_the_learned_potentials": {"cell_angstrom": [10.5, 10.5, 30.0], "elements": "Si Si O O O O Si Si O Si Si Si O O Si O O O O O Si Si Si O Si Si O O Si Si O Si O O O O O Si Si O O O O O O O O O O O Si O Si O O O Si O O O Si O O O O O O O O Si Si O O O O O O O O Hf Hf O Hf Hf O O Hf O O Hf Hf O O O Hf O O O O O O O Hf O O Hf Hf Hf Hf O O Hf Hf O O O Hf Hf O O O O O O Hf O O Hf Hf O O O O Hf O O Hf O O O Hf O Hf O V O O O O O V O O O O Ce Ce O O Ce O O O Ce Ce O O O Ce", "tags": "0101000101110111110101010110000011101111000110111011010110100001100110101222221122222221122112121212111111122221122122211121221212122111112211111111111111111111111111111", "positions_angstrom": [[0.085, 1.847, 6.442], [1.035, 8.101, 9.413], [5.733, 1.923, 9.105], [1.611, 4.393, 11.31], [9.48, 2.924, 5.811], [9.494, 8.159, 6.382], [8.336, 3.964, 6.438], [10.364, 3.739, 16.617], [6.788, 7.422, 6.152], [0.119, 3.89, 11.652], [6.063, 1.674, 10.746], [0.538, 9.839, 11.823], [6.843, 3.628, 5.863], [5.403, 7.741, 12.318], [6.145, 8.164, 13.709], [7.656, 1.368, 15.226], [4.74, 7.967, 9.829], [7.605, 7.43, 13.776], [8.656, 5.58, 6.334], [9.895, 8.21, 15.283], [0.212, 9.227, 6.733], [3.224, 4.49, 11.208], [4.4, 2.756, 8.71], [9.589, 4.848, 12.444], [8.275, 7.118, 6.814], [8.796, 7.594, 9.834], [0.928, 3.14, 15.553], [4.267, 8.167, 5.371], [3.259, 9.254, 6.121], [3.869, 7.798, 8.489], [1.657, 8.867, 6.01], [5.261, 3.991, 6.124], [5.832, 5.652, 10.649], [8.147, 6.871, 11.07], [2.784, 6.565, 16.564], [4.216, 2.88, 5.499], [1.298, 8.982, 10.715], [4.888, 6.898, 11.042], [1.309, 1.544, 13.292], [3.466, 6.1, 11.228], [1.594, 2.156, 5.893], [10.28, 0.24, 6.246], [2.362, 7.375, 8.917], [3.111, 7.431, 19.072], [9.655, 0.216, 11.596], [8.092, 7.309, 8.434], [8.597, 1.382, 9.429], [0.317, 2.607, 12.612], [0.576, 0.75, 14.499], [3.715, 9.208, 7.692], [0.637, 7.928, 14.228], [8.677, 9.203, 9.878], [5.203, 6.975, 6.05], [0.037, 8.803, 12.965], [8.313, 3.641, 8.018], [3.061, 2.481, 16.894], [8.465, 0.164, 10.474], [0.012, 2.103, 8.044], [10.343, 7.065, 9.705], [4.516, 6.73, 7.49], [3.172, 1.799, 6.17], [5.078, 5.465, 5.424], [3.427, 1.845, 7.781], [0.537, 6.328, 14.11], [3.658, 3.542, 9.937], [3.462, 0.288, 5.614], [4.916, 3.97, 7.736], [3.773, 10.465, 15.407], [4.718, 1.525, 11.69], [9.313, 2.744, 8.912], [4.266, 2.352, 13.029], [0.502, 9.185, 8.352], [8.598, 3.957, 19.047], [4.346, 4.253, 22.816], [1.87, 2.498, 24.574], [4.679, 6.003, 24.628], [9.929, 2.496, 24.629], [1.87, 6.0, 24.575], [10.323, 2.598, 17.805], [7.136, 4.429, 20.511], [3.236, 9.5, 23.101], [7.119, 9.501, 24.573], [5.824, 7.749, 24.203], [0.572, 4.245, 24.204], [4.346, 0.751, 22.817], [1.818, 7.75, 22.616], [0.571, 7.746, 24.202], [0.631, 5.129, 17.007], [3.105, 4.336, 18.773], [0.575, 0.746, 24.204], [8.487, 9.499, 23.101], [0.008, 8.03, 18.185], [5.136, 7.72, 14.895], [9.599, 0.747, 22.816], [4.469, 2.595, 18.522], [7.069, 7.746, 22.616], [2.962, 2.541, 20.923], [1.87, 9.498, 24.574], [0.505, 0.104, 19.425], [7.12, 6.001, 24.576], [2.48, 9.302, 17.408], [8.423, 0.999, 19.034], [4.419, 5.857, 19.45], [5.593, 1.865, 19.996], [3.184, 5.674, 21.022], [1.347, 6.698, 18.198], [1.824, 4.286, 20.516], [3.235, 6.002, 23.101], [5.821, 0.749, 24.204], [4.678, 9.499, 24.628], [7.116, 2.498, 24.573], [5.743, 0.277, 15.677], [9.576, 9.715, 18.439], [9.929, 5.997, 24.626], [1.819, 4.249, 22.618], [5.7, 1.828, 17.07], [8.486, 2.496, 23.102], [8.486, 5.997, 23.101], [4.676, 2.502, 24.629], [7.96, 8.334, 18.709], [6.46, 9.753, 13.981], [6.913, 2.942, 11.264], [9.596, 4.245, 22.817], [8.124, 2.53, 20.997], [3.236, 2.501, 23.101], [7.068, 0.748, 22.617], [10.094, 0.032, 16.737], [5.821, 4.25, 24.205], [3.526, 8.378, 15.867], [7.066, 4.25, 22.618], [8.251, 6.062, 20.891], [1.819, 0.751, 22.616], [9.597, 7.748, 22.814], [7.004, 7.765, 20.497], [8.898, 4.134, 16.052], [0.7, 5.617, 19.684], [7.004, 0.652, 20.536], [7.454, 9.544, 16.497], [4.347, 7.751, 22.814], [9.929, 9.496, 24.628], [1.973, 0.807, 20.509], [5.145, 9.223, 17.186], [3.958, 9.281, 19.055], [8.232, 9.445, 20.986], [6.806, 8.107, 17.384], [5.715, 7.347, 18.72], [7.211, 4.717, 13.999], [0.321, 2.669, 20.378], [1.665, 0.412, 12.194], [2.078, 8.504, 14.544], [9.404, 2.528, 19.364], [5.733, 4.28, 18.984], [4.814, 4.443, 16.095], [2.776, 2.12, 13.704], [3.038, 9.664, 20.874], [7.486, 4.934, 11.706], [8.921, 6.058, 14.721], [5.746, 9.522, 20.151], [7.334, 6.803, 16.545], [2.764, 4.445, 15.894], [3.29, 0.803, 18.855], [4.043, 3.914, 12.522], [5.3, 2.122, 14.251], [1.856, 0.759, 16.542], [6.646, 3.425, 15.614], [9.819, 3.58, 10.224], [6.94, 0.323, 11.0], [5.791, 6.039, 20.883], [8.952, 10.256, 14.846]]}, "structure_after_r2SCAN": {"cell_angstrom": [10.5, 10.5, 30.0], "elements": "Si Si O O O O Si Si O Si Si Si O O Si O O O O O Si Si Si O Si Si O O Si Si O Si O O O O O Si Si O O O O O O O O O O O Si O Si O O O Si O O O Si O O O O O O O O Si Si O O O O O O O O Hf Hf O Hf Hf O O Hf O O Hf Hf O O O Hf O O O O O O O Hf O O Hf Hf Hf Hf O O Hf Hf O O O Hf Hf O O O O O O Hf O O Hf Hf O O O O Hf O O Hf O O O Hf O Hf O V O O O O O V O O O O Ce Ce O O Ce O O O Ce Ce O O O Ce", "tags": "0101000101110111110101010110000011101111000110111011010110100001100110101222221122222221122112121212111111122221122122211121221212122111112211111111111111111111111111111", "positions_angstrom": [[0.085, 1.847, 6.442], [1.036, 8.1, 9.408], [5.733, 1.923, 9.105], [1.652, 4.384, 11.338], [9.48, 2.924, 5.811], [9.494, 8.159, 6.382], [8.336, 3.964, 6.438], [10.563, 3.77, 16.585], [6.788, 7.422, 6.152], [0.159, 3.872, 11.661], [6.089, 1.648, 10.728], [0.556, 9.851, 11.838], [6.843, 3.628, 5.863], [5.511, 7.709, 12.264], [6.245, 8.111, 13.667], [7.778, 1.347, 15.186], [4.754, 7.957, 9.818], [7.696, 7.363, 13.699], [8.656, 5.58, 6.334], [9.999, 8.148, 15.314], [0.212, 9.227, 6.733], [3.265, 4.48, 11.219], [4.4, 2.756, 8.71], [9.654, 4.846, 12.467], [8.275, 7.118, 6.814], [8.824, 7.577, 9.818], [1.092, 3.246, 15.443], [4.267, 8.167, 5.371], [3.259, 9.254, 6.121], [3.869, 7.798, 8.489], [1.657, 8.867, 6.01], [5.261, 3.991, 6.124], [5.87, 5.622, 10.595], [8.201, 6.815, 11.046], [2.99, 6.528, 16.554], [4.216, 2.88, 5.499], [1.271, 8.956, 10.737], [4.943, 6.874, 11.007], [1.382, 1.551, 13.321], [3.524, 6.086, 11.244], [1.594, 2.156, 5.893], [10.28, 0.24, 6.246], [2.362, 7.375, 8.917], [3.413, 7.421, 19.056], [9.667, 0.204, 11.61], [8.092, 7.309, 8.434], [8.614, 1.376, 9.437], [0.368, 2.59, 12.627], [0.686, 0.785, 14.567], [3.715, 9.208, 7.692], [0.76, 7.949, 14.268], [8.717, 9.183, 9.898], [5.203, 6.975, 6.05], [0.114, 8.862, 13.049], [8.313, 3.641, 8.018], [3.172, 2.485, 16.923], [8.486, 0.148, 10.472], [0.012, 2.103, 8.044], [10.361, 7.038, 9.664], [4.516, 6.73, 7.49], [3.172, 1.799, 6.17], [5.078, 5.465, 5.424], [3.427, 1.845, 7.781], [0.722, 6.359, 14.064], [3.67, 3.529, 9.949], [3.462, 0.288, 5.614], [4.916, 3.97, 7.736], [3.927, 10.445, 15.455], [4.758, 1.503, 11.693], [9.313, 2.744, 8.912], [4.348, 2.344, 13.028], [0.502, 9.185, 8.352], [8.843, 3.955, 19.016], [4.637, 4.262, 22.806], [2.161, 2.507, 24.564], [4.97, 6.012, 24.618], [10.22, 2.505, 24.618], [2.161, 6.01, 24.564], [10.533, 2.576, 17.724], [7.435, 4.444, 20.512], [3.527, 9.509, 23.091], [7.41, 9.511, 24.562], [6.115, 7.758, 24.192], [0.863, 4.254, 24.193], [4.637, 0.76, 22.807], [2.109, 7.76, 22.605], [0.862, 7.756, 24.192], [0.864, 5.106, 17.06], [3.342, 4.341, 18.785], [0.866, 0.755, 24.194], [8.778, 9.508, 23.091], [0.289, 8.022, 18.241], [5.204, 7.629, 14.811], [9.89, 0.757, 22.806], [4.671, 2.584, 18.516], [7.36, 7.756, 22.605], [3.255, 2.549, 20.896], [2.161, 9.507, 24.564], [0.752, 0.132, 19.446], [7.411, 6.011, 24.565], [2.679, 9.278, 17.447], [8.664, 1.005, 19.01], [4.693, 5.824, 19.455], [5.803, 1.706, 19.902], [3.465, 5.677, 21.018], [1.601, 6.674, 18.235], [2.091, 4.293, 20.518], [3.526, 6.012, 23.091], [6.112, 0.758, 24.193], [4.969, 9.508, 24.618], [7.407, 2.507, 24.563], [5.901, 0.231, 15.684], [9.822, 9.667, 18.552], [10.22, 6.006, 24.616], [2.11, 4.259, 22.608], [5.858, 1.794, 17.044], [8.776, 2.505, 23.092], [8.777, 6.006, 23.09], [4.967, 2.512, 24.619], [8.216, 8.299, 18.663], [6.558, 9.689, 13.984], [6.959, 2.898, 11.254], [9.887, 4.254, 22.807], [8.389, 2.522, 20.97], [3.527, 2.511, 23.091], [7.359, 0.758, 22.606], [10.288, -0.066, 16.798], [6.112, 4.26, 24.194], [3.683, 8.327, 15.882], [7.357, 4.26, 22.608], [8.553, 6.067, 20.866], [2.11, 0.761, 22.606], [9.888, 7.757, 22.804], [7.294, 7.743, 20.476], [9.091, 4.168, 16.026], [0.961, 5.643, 19.742], [7.262, 0.632, 20.525], [7.596, 9.558, 16.486], [4.638, 7.76, 22.804], [10.22, 9.506, 24.618], [2.232, 0.83, 20.512], [5.332, 9.138, 17.168], [4.19, 9.294, 19.074], [8.536, 9.442, 20.93], [7.025, 8.059, 17.367], [6.026, 7.229, 18.651], [7.333, 4.668, 13.988], [0.58, 2.681, 20.336], [1.692, 0.412, 12.212], [2.155, 8.589, 14.659], [9.653, 2.522, 19.324], [5.966, 4.19, 19.077], [5.024, 4.368, 16.263], [2.867, 2.091, 13.7], [3.301, 9.685, 20.872], [7.507, 4.902, 11.683], [9.079, 6.018, 14.597], [6.018, 9.445, 20.124], [7.537, 6.814, 16.444], [2.971, 4.407, 15.862], [3.483, 0.789, 18.821], [4.107, 3.906, 12.527], [5.395, 2.143, 14.242], [2.035, 0.694, 16.589], [6.833, 3.372, 15.6], [9.835, 3.569, 10.239], [6.952, 0.286, 10.971], [6.082, 6.05, 20.875], [9.127, 10.224, 14.926]]}, "run_times": ["melt and quench of 2 cells with the learned potential PET-MAD, 64 runs (169 atoms): 2,076 to 7,426 s each on 4 vCPUs (AMD EPYC, Intel Xeon).", "r²SCAN relaxation, 126 runs (169 atoms): 527 to 4,284 s each on 16 vCPUs (AMD EPYC, Intel Xeon).", "HSE06 single point, 4 runs (169 atoms): 1,064 to 1,341 s each on 16 vCPUs (AMD EPYC, Intel Xeon).", "r²SCAN relaxation, with no result as it passed its time limit: 21,604 s on 16 vCPUs (Intel Xeon)."]}